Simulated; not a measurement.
{"formula": "LaCuO2", "space_group": "R-3m", "property": "the electronic and static permittivities, Born charges and optical vibrations at Γ", "method": {"name": "the dielectric response, starting from the crystal as relaxed in PBEsol", "program": "our DFT code", "run_in": "PBEsol", "as_run": ["Our DFT code calculated the response to a field and the vibrations at Γ by perturbation theory in PBEsol, for the relaxed crystal. The k-mesh may be coarse for the vibrations. It wasn't refined further, since a small error in their forces would change the static permittivity by under 4%."], "by_quantity": ["birefringence: PBEsol, of the electrons alone, at long wavelengths; in size", "refractive index: PBEsol, of the electrons alone, at long wavelengths"], "in_general": "Perturbation theory gives the electronic permittivity and, except in most magnets, the Born charges. Where it can't take the ground state's functional, another stands in. Harmonic vibrations give the ions' part. Against measurements, r²SCAN's electronic permittivity was typically 5% off (HSE06's 2%), at worst 31% high or 66% low, and the top frequency 3%. Across 120 crystals, r²SCAN's static permittivity was typically 4% off below 20, and 21% above. Our DFT code gives the electrons' response and force constants. A repeat uses VASP. Our own scripts take slopes where runs give only forces or Berry phases, impose symmetry and sum rules, find the modes, and apply Gonze and Lee's formulas."}, "caution": "Some of these results are doubtful; see the notes after them.", "values": {"electronic_permittivity": 4.96, "static_permittivity": 12.6, "refractive_index": 2.228, "birefringence": 0.115, "lowest_optical_vibration_at_Γ_in_cm⁻¹": 114, "highest_vibration_at_Γ_without_the_longitudinal_shift_in_cm⁻¹": 649, "highest_vibration_at_Γ_with_the_longitudinal_shift_in_cm⁻¹": 695}, "structure": {"cell": {"a": 3.824, "c": 16.756}, "sites": [["La", "3a", 0, 0, 0], ["Cu", "3b", 0, 0, 0.5], ["O", "6c", 0, 0, 0.3933]], "relaxed_in": "PBEsol", "starting_structure": "a measured one from the Crystallography Open Database"}, "notes_on_the_results": {"notes": ["Our DFT code calculated the response to a field and the vibrations at Γ by perturbation theory in PBEsol, for the relaxed crystal. The k-mesh may be coarse for the vibrations. It wasn't refined further, since a small error in their forces would change the static permittivity by under 4%.", "Electronic permittivity ε∞, with the ions held: 5.13 in the plane of a and b and 4.63 along c, with a mean of 4.96. Well below the gap and above the vibrations, the mean gives a refractive index of 2.228, and the birefringence is 0.115, with the lower index for a field along c.", "Born charges in e, as means over directions: La +4.20 (principal values +3.35, +4.62 and +4.62), Cu +0.21 (principal values −0.35, −0.35 and +1.32), O −2.20.", "Static permittivity, with the ions free and the cell held: 14.3 in the plane of a and b and 8.99 along c, with a mean of 12.6. Of the 7.59 that the ions add to the mean, 3.79 comes from the vibration at 284 cm⁻¹ (kinetic energy 86% O), 2.34 from that at 114 cm⁻¹ (69% Cu and 31% La) and 1.08 from that at 192 cm⁻¹ (42% Cu, 41% La and 17% O). The polar vibrations' mean frequency, weighted by what each adds and taken over inverse squares, is 172 cm⁻¹.", "Optical vibrations at Γ, without the longitudinal shift, in cm⁻¹: 114* (×2), 192*, 284* (×2), 302 (×2), 620*, 649. Those marked * are infrared-active. The lowest one's kinetic energy is 69% Cu and 31% La, and the highest one's 100% O. With the field that a long polar wave brings, the highest frequency in any direction is 695 cm⁻¹, and that vibration's kinetic energy is 77% O and 23% Cu."]}, "run_times": {"this_calculation": ["Our DFT code, PBEsol DFPT Γ-point phonons, permittivity and Born charges with their ground state (4 atoms, 196 k-points, 196-point k-mesh for the density and further k-points of its own for the field's response): 11 s on 4 vCPUs (AMD EPYC)."]}}